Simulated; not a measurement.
{"material": "amorphous Si₉₄Zr₆ oxynitride with 91% N", "family": "silicate glasses and oxynitrides", "design": {"base": "Si", "second": "Zr", "second_percent": 6, "third": null, "third_percent": 0, "fourth": null, "fourth_percent": 0, "nitrogen": 91}, "nominal_atomic_percent": {"N": 52.68, "O": 5.21, "Si": 39.59, "Zr": 2.53}, "method": "One cell of this glass, which learned potentials quenched from the melt and DFT then relaxed. One cell's values scatter about the glass's. Springs kept the hot anions from pairing. So fast a quench leaves more disorder than a real glass has, and the composition may really crystallise or unmix. VASP then calculated the cells in r²SCAN+rVV10 at one k-point, without spin. A cell counts as relaxed if no force is over 0.15 eV/Å. A learned potential proposes how the ions follow a strain or a field, and directions in which it slides are pinned. That can leave one cell's modulus a fifth too high. The moduli are Voigt's averages, an upper bound. Neighbours are counted within 1.32 times the cation's usual distance to its three nearest anions, and their means are over the cations. The mean bond length averages each kind of bond's median. The formation energy is from the elements' crystals and molecules, whose runs had their own cutoff and k-meshes, with no correction. The electrons' responses are plain r²SCAN's. The spectrum is of independent electrons on a finer mesh, with the empty bands raised by HSE06's shift. Tauc's line is fitted where α is 30,000 to 200,000 per cm, and no gap is given where it ends well below the cells' lowest transitions. The index is at 633 nm, from ε∞ in a finite field, with that spectrum's dispersion.", "check_against_measurements": {"summary": "Against measurements on dense films and bulk glasses of oxides and oxynitrides, this method's mean error, and its root-mean-square error in a change, were: density 1% low and 5% (45 cases); Young's modulus 18% low and 21% (29 cases); index 1% high and 3% (34 cases); dielectric constant κ 3% low and 37% (76 cases); Tauc gap 13% low and 23% (31 cases, and 1 with no value). Over amorphous materials of all sorts, they were 1% high and 2% for 50 bond lengths, and 1% high and 13% for 53 coordination numbers. No formation energy or thermal conductivity was compared.", "properties": {"density": {"bar": "met", "least_change_taken_as_resolved": "12%"}, "Young's modulus": {"bar": "missed, with an error in a change of 21% (23% among films), against a bar of 11% and 64% for predicting no change", "least_change_taken_as_resolved": "26%"}, "refractive index": {"bar": "missed, with an error in a change of 4.1% among films, against a bar of 3.5% and 19% for predicting no change", "least_change_taken_as_resolved": "7%"}, "dielectric constant κ": {"bar": "missed, with an error in a change of 37% (45% among films), against a bar of 15% and 90% for predicting no change", "least_change_taken_as_resolved": "45%"}, "Tauc gap": {"bar": "missed, with an error in a change of 23%, against a bar of 9% and 39% for predicting no change", "least_change_taken_as_resolved": "26%"}, "mean bond length": {"bar": "missed, with an error in a change of 2.7% among films, against a bar of 2% and 22% for predicting no change", "least_change_taken_as_resolved": "4%"}, "mean coordination number": {"bar": "missed, with an error in a change of 13% (15% among films), against a bar of 10% and 69% for predicting no change", "least_change_taken_as_resolved": "17%"}}}, "atoms_in_the_cell": {"N": 54, "O": 5, "Si": 40, "Zr": 3}, "density_g_per_cm3": 3.228, "youngs_modulus_gpa": 232.101, "mean_coordination": 4.116, "mean_bond_length_angstrom": 1.779, "formation_energy_ev_per_atom": -1.244, "static_dielectric_constant": 9.103, "refractive_index": 2.073, "tauc_gap_ev": 3.658, "bulk_modulus_gpa": 167.657, "shear_modulus_gpa": 91.431, "electronic_dielectric_constant": 4.152, "hse06_gap_between_levels_at_gamma_ev": 3.55, "failures": [], "structure_from_the_learned_potential": {"cubic_cell_side_angstrom": 10.494, "positions_angstrom": {"N": [[0.541, 2.033, 0.422], [8.364, 3.326, 1.494], [5.269, 0.308, 9.114], [6.833, 9.415, 0.849], [6.953, 6.905, 5.926], [10.327, 5.388, 2.17], [1.991, 7.688, 5.78], [3.926, 8.908, 2.334], [0.971, 5.069, 10.109], [3.729, 8.913, 7.556], [3.486, 0.622, 3.925], [2.696, 6.501, 1.276], [6.775, 2.646, 8.042], [6.029, 10.479, 3.279], [0.316, 5.339, 7.802], [1.48, 10.334, 9.218], [1.047, 8.959, 1.314], [9.336, 8.689, 7.183], [5.235, 5.572, 2.846], [5.263, 6.645, 0.166], [5.821, 2.128, 0.222], [1.871, 1.75, 5.743], [3.474, 8.91, 10.364], [8.905, 9.948, 2.209], [7.433, 7.335, 8.922], [3.747, 3.351, 4.158], [9.644, 0.915, 6.409], [1.329, 7.858, 9.115], [0.952, 2.554, 8.264], [10.003, 7.863, 3.506], [7.871, 5.289, 3.675], [4.076, 3.518, 6.872], [10.037, 3.305, 5.966], [4.841, 8.836, 5.168], [9.208, 3.447, 9.303], [3.379, 1.879, 1.547], [1.891, 4.613, 5.756], [5.702, 2.789, 2.818], [7.98, 5.027, 7.148], [6.225, 4.117, 5.367], [8.178, 1.178, 10.411], [4.006, 6.273, 5.729], [9.362, 9.123, 10.02], [7.34, 9.797, 5.522], [5.44, 5.65, 8.02], [10.087, 6.067, 5.212], [7.69, 6.203, 1.361], [3.072, 5.809, 8.443], [7.543, 10.239, 8.167], [5.621, 1.333, 5.916], [6.878, 7.966, 3.397], [4.199, 4.423, 0.207], [0.749, 9.961, 4.158], [7.92, 1.858, 4.282]], "O": [[1.968, 3.959, 1.858], [7.16, 4.866, 9.719], [1.155, 1.829, 3.133], [1.771, 6.179, 3.621], [3.098, 2.114, 9.595]], "Si": [[7.229, 9.394, 2.52], [3.631, 7.982, 6.144], [2.734, 8.282, 1.309], [8.393, 10.084, 0.56], [2.879, 3.207, 5.65], [1.661, 2.389, 1.722], [4.109, 2.031, 3.121], [8.68, 4.962, 2.118], [8.551, 10.137, 6.759], [0.564, 9.073, 10.111], [5.29, 4.127, 3.892], [0.093, 6.31, 3.593], [2.672, 9.01, 8.883], [6.776, 2.654, 1.528], [6.545, 8.285, 5.037], [1.45, 6.179, 8.839], [6.805, 6.378, 2.822], [4.307, 5.763, 1.363], [9.015, 2.138, 5.39], [6.708, 1.28, 9.257], [4.446, 9.721, 3.678], [1.352, 5.318, 1.243], [10.482, 9.271, 2.729], [0.244, 4.05, 8.918], [4.131, 2.731, 0.207], [6.941, 6.376, 10.339], [6.715, 0.78, 4.69], [4.467, 5.659, 9.453], [7.544, 5.266, 5.425], [4.05, 5.251, 7.103], [8.43, 8.707, 8.641], [0.497, 2.004, 6.741], [6.933, 6.354, 7.569], [1.564, 1.52, 9.482], [7.79, 3.971, 8.493], [5.7, 2.91, 6.601], [1.782, 0.79, 4.269], [0.238, 4.873, 6.174], [9.286, 2.461, 0.196], [2.389, 6.131, 5.114]], "Zr": [[5.484, 10.145, 7.218], [4.888, 10.171, 0.609], [0.074, 8.3, 5.497]]}}, "structure_relaxed_by_dft": {"cubic_cell_side_angstrom": 10.474, "positions_angstrom": {"N": [[0.556, 2.028, 0.407], [8.388, 3.375, 1.493], [5.225, 0.245, 9.068], [6.796, 9.395, 0.864], [6.948, 6.895, 5.936], [10.315, 5.409, 2.161], [1.972, 7.655, 5.783], [3.927, 8.85, 2.334], [0.952, 5.051, 10.093], [3.704, 8.895, 7.543], [3.478, 0.602, 3.891], [2.683, 6.482, 1.27], [6.739, 2.662, 8.02], [5.999, 10.433, 3.29], [0.326, 5.309, 7.778], [1.468, 10.316, 9.187], [1.035, 8.955, 1.33], [9.288, 8.695, 7.204], [5.244, 5.522, 2.828], [5.251, 6.631, 0.174], [5.747, 2.116, 0.145], [1.888, 1.747, 5.719], [3.448, 8.886, 10.348], [8.869, 9.916, 2.259], [7.435, 7.348, 8.932], [3.806, 3.306, 4.122], [9.632, 0.91, 6.371], [1.291, 7.844, 9.109], [0.955, 2.549, 8.227], [9.975, 7.856, 3.525], [7.871, 5.288, 3.672], [4.079, 3.532, 6.843], [10.018, 3.297, 5.929], [4.82, 8.817, 5.18], [9.189, 3.371, 9.255], [3.377, 1.85, 1.518], [1.89, 4.59, 5.697], [5.755, 2.71, 2.718], [7.983, 5.02, 7.142], [6.258, 4.079, 5.329], [8.031, 1.28, 0.17], [4.005, 6.273, 5.712], [9.331, 9.217, 10.025], [7.301, 9.777, 5.555], [5.438, 5.673, 8.01], [10.06, 6.057, 5.203], [7.69, 6.232, 1.367], [3.065, 5.828, 8.424], [7.538, 10.312, 8.206], [5.599, 1.347, 5.888], [6.847, 7.937, 3.417], [4.169, 4.423, 0.194], [0.752, 9.928, 4.179], [7.92, 1.806, 4.228]], "O": [[1.959, 3.936, 1.865], [7.179, 4.878, 9.702], [1.148, 1.802, 3.118], [1.772, 6.192, 3.604], [3.097, 2.103, 9.544]], "Si": [[7.192, 9.35, 2.535], [3.605, 7.96, 6.14], [2.715, 8.256, 1.315], [8.35, 10.091, 0.634], [2.908, 3.202, 5.605], [1.677, 2.362, 1.716], [4.15, 1.991, 3.078], [8.67, 4.98, 2.113], [8.522, 10.147, 6.773], [0.551, 9.079, 10.11], [5.365, 4.046, 3.82], [0.092, 6.314, 3.589], [2.649, 8.986, 8.87], [6.876, 2.478, 1.4], [6.52, 8.261, 5.051], [1.435, 6.16, 8.825], [6.787, 6.357, 2.82], [4.295, 5.748, 1.366], [9.009, 2.129, 5.333], [6.626, 1.286, 9.206], [4.427, 9.677, 3.677], [1.35, 5.303, 1.249], [10.453, 9.258, 2.75], [0.239, 4.026, 8.895], [4.114, 2.739, 0.18], [6.929, 6.383, 10.337], [6.691, 0.777, 4.68], [4.458, 5.664, 9.435], [7.542, 5.261, 5.421], [4.053, 5.258, 7.086], [8.399, 8.744, 8.667], [0.506, 2.002, 6.706], [6.95, 6.352, 7.579], [1.564, 1.522, 9.441], [7.776, 3.96, 8.477], [5.696, 2.919, 6.569], [1.789, 0.777, 4.258], [0.244, 4.857, 6.147], [9.299, 2.507, 0.246], [2.398, 6.114, 5.091]], "Zr": [[5.443, 10.13, 7.172], [4.838, 10.161, 0.609], [0.066, 8.291, 5.52]]}}, "run_times": ["melt and quench on the learned potential PET-MAD-S 1.6 (with VASP's single points, to correct its pressure), 6 runs (100 to 102 atoms): 6,514 to 6,930 s each on 4 vCPUs (AMD EPYC).", "r²SCAN+rVV10 relaxation in VASP, 6 runs (100 to 102 atoms): 202 to 296 s each on 16 vCPUs (AMD EPYC, Intel Xeon).", "r²SCAN response to a field in VASP, 4 runs (100 to 102 atoms): 474 to 1,541 s each on 16 vCPUs (AMD EPYC, Intel Xeon).", "r²SCAN+rVV10 force constants in VASP, 4 runs (100 to 102 atoms): 365 to 477 s each on 16 vCPUs (AMD EPYC).", "r²SCAN+rVV10 elastic constants in VASP, 6 runs (100 to 102 atoms): 622 to 1,457 s each on 16 vCPUs (AMD EPYC, Intel Xeon).", "HSE06 levels in VASP, 4 runs (100 to 102 atoms): 122 to 154 s each on 16 vCPUs (AMD EPYC, Intel Xeon).", "r²SCAN optical spectrum in VASP, 4 runs (100 to 102 atoms): 373 to 548 s each on 16 vCPUs (AMD EPYC, Intel Xeon)."]}